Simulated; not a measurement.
{"formula": "ZnBeTe2", "space_group": "Pmn2_1", "property": "point defect", "of": {"defect": "Zn vacancy"}, "method": {"name": "HSE06 supercell at one k-point, with the atoms held where r²SCAN+rVV10 left them after a search in PBEsol, and corrected for its size", "program": "VASP 6.6.1, with our DFT code for the band gap and the permittivities, and pydefect 0.10.1 for the correction", "known_error": "This sort of defect wasn't checked systematically, but donors' levels deeper than 0.1 eV were 0.3 eV from measured ones on average, and anion vacancies' 0.5 eV; it binds localised holes less deeply than our study in r²SCAN, by up to 2 eV in the widest gaps."}, "notes": ["Charges from +4 to −2 were calculated, in a supercell of 48 atoms whose images lie 10.2 Å apart. There, at one mean-value k-point, away from Γ, VASP relaxed 37 defect structures with PBEsol, and then, with r²SCAN+rVV10, the best at each charge that the defect held. A relaxation stops, often at its first step in the second functional, once it is predicted to gain under 4 meV more in the first or 8 meV in the second, and that gain is counted. One that runs out of steps may have up to 50 meV left. The size correction (after Kumagai and Oba) uses a static permittivity of 9.2 to 9.4 by axis.", "At a charge of 0 or above, the vacancy's holes can bond the anions around it in many ways. So further starting structures brought those anions together, or moved one towards the empty site. The most promising new structures, if any, were also relaxed in r²SCAN+rVV10, and count where it finds them clearly lower. A still lower one isn't ruled out.", "The remaining notes are on the crystal's structure and ground state.", "The gap in r²SCAN+rVV10 is typically 20 to 30% too narrow, by our tests.", "With spin–orbit coupling a gap in r²SCAN+rVV10 is usually too narrow, so it needn't be nearer the real one than the gap without."], "caution": "Some of these results are doubtful; see the notes after them.", "structure": {"cell": {"a": 4.134, "b": 8.298, "c": 5.859}, "sites": [["Zn", "2a", 0, 0.1342, 0], ["Be", "2a", 0, 0.6169, 0.0014], ["Te", "2a", 0, 0.3887, 0.2672], ["Te", "2a", 0, 0.8625, 0.229]], "relaxed_in": "r²SCAN+rVV10", "starting_structure": "a calculated one from the Alexandria database"}, "values": {"host_band_gap_eV": 2.63, "stable_charges": [0, -1, -2], "further_charges_may_be_stable": true, "transition_levels": [{"charges": "0/-1", "above_valence_band_eV": null, "below_conduction_band_eV": null}, {"charges": "-1/-2", "above_valence_band_eV": 0.55, "below_conduction_band_eV": 2.08}]}, "ground_state": {"method": "r²SCAN+rVV10", "program": "our DFT code", "energy_above_hull_meV_per_atom": 13, "magnetic_order": "none"}, "notes_on_the_results": {"notes": ["VASP then ran HSE06 on three of the defect's structures and on the perfect cell, with the atoms held. Those are the states that were stable in r²SCAN or might become so, and the hybrid hasn't tested any other charge. The valence-band top is the perfect cell's highest level, moved by r²SCAN's step from its k-point to the true top, and the gap of 2.6 eV is HSE06's by our DFT code. These values leave out spin–orbit coupling, which narrows the ground state's gap by 0.25 eV.", "As the Fermi level rises through the gap, the defect's charge goes from 0 to −1, then −2. (0/−1) isn't settled: at a charge of 0, a further hole may well be held like the one before it, but this method can't show by how much. (−1/−2) lies 0.55 eV above the valence-band top and 2.08 eV below the conduction-band bottom. It isn't known whether the defect can turn positive.", "Counting from the valence-band top, the study from r²SCAN+rVV10's energies, in the same gap, has (0/−1) not settled; (−1/−2) at 0.59 eV. That study's energy at a charge of −1 isn't plain r²SCAN's, whose self-interaction tends to spread a carrier. The trapped hole's energy is taken from its orbital, as calculated in the same structure without that carrier.", "At a charge of −2, its 4 nearest Te (at first 2.62 Å away) move about 0.15 Å inwards. At a charge of −1, with one unpaired electron and 51% of the atoms' spin on two Te, its 4 nearest Te (at first 2.62 Å away) move about 0.2 Å inwards.", "At a charge of −1 a carrier has a wide orbital, which in so small a cell gains up to 0.11 eV too much by exchange with itself, so it may be bound that much less. With self-interaction taken out, the study in r²SCAN traps a hole 0.59 eV from the valence-band top, at a charge of −1. Methods can differ by half an eV or more on such a carrier, even on one structure.", "HSE06 often makes so wide a gap too narrow, by a few tenths of an eV or, in the widest, by over 2 eV, so levels may lie further from one edge or both than is given, and one just inside the true gap may be missed."]}, "run_times": {"this_property": ["Our DFT code, r²SCAN single point, 2 runs (8 atoms): 7 s (48 k-points) and 15 s (210 k-points) on 4 vCPUs (AMD EPYC).", "Our DFT code, r²SCAN single point with band energies, 2 runs (8 atoms, 48 k-points): 13 s (bands at 18 k-points) and 26 s (bands at 87 k-points) on 4 vCPUs (AMD EPYC).", "Our DFT code, HSE06 single point with band energies (8 atoms, 64 k-points, bands at 1 k-point): 46 s on 16 vCPUs (Intel Xeon).", "Our DFT code, r²SCAN single point with band energies (8 atoms, 108 k-points, bands at 4 k-points): 11 s on 4 vCPUs (Intel Xeon).", "Our DFT code, r²SCAN DFPT Γ-point phonons, permittivity and Born charges with their ground state (8 atoms, 80 k-points, 350-point k-mesh for the density and further k-points of its own for the field's response): 74 s on 16 vCPUs (Intel Xeon).", "pydefect, finite-size charge corrections, 45 runs: 2 to 4 s each on 4 vCPUs, summing to 1.9 min.", "Its runs, timed or not, include those on the perfect crystal, and the semilocal search for the defect's structures."]}}